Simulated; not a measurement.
{"formula": "BP", "space_group": "P6_3mc", "property": "point defect", "of": {"defect": "Ge on B's site"}, "method": {"name": "HSE06 supercell at one k-point, with the atoms held where r²SCAN left them after a search in PBEsol, and corrected for its size", "program": "VASP 6.6.1, with our DFT code for the band gap and the permittivities, and pydefect 0.10.1 for the correction", "known_error": "Twenty donors' levels were 0.13 eV from measured ones on average, but the eight deeper than 0.1 eV were 0.3 off and the worst 1.2."}, "notes": ["Charges from +1 to −1 were calculated, in a supercell of 72 atoms whose images lie 9.6 Å apart. There, at one mean-value k-point, away from Γ, VASP relaxed eight defect structures with PBEsol, and then, with r²SCAN, the best at each charge that the defect held. A relaxation stops, often at its first step in the second functional, once it is predicted to gain under 4 meV more in the first or 8 meV in the second, and that gain is counted. One that runs out of steps may have up to 50 meV left. The size correction (after Kumagai and Oba) uses a static permittivity of 8.6 to 9.1 by axis.", "Only the nearest neighbours are listed, so longer bonds may be left out.", "A shallow level's depth isn't the hybrid's own, since the model takes its mass and permittivity from the study in r²SCAN.", "The remaining notes are on the crystal's structure and ground state.", "A real form can lie above another if it is made at high pressure or temperature. DFT can also misrank two forms, as r²SCAN puts rutile above anatase, and hcp Co above bcc.", "The gap in r²SCAN is typically 20 to 30% too narrow, by our tests."], "caution": "Some of these results are doubtful; see the notes after them.", "structure": {"cell": {"a": 3.191, "c": 5.295}, "sites": [["B", "2b", "1/3", "2/3", 0], ["P", "2b", "1/3", "2/3", 0.3742]], "relaxed_in": "r²SCAN", "starting_structure": "a calculated one from the Materials Project"}, "values": {"host_band_gap_eV": 1.71, "stable_charges": [1, 0], "transition_levels": [{"charges": "+1/0", "above_valence_band_eV": 1.65, "below_conduction_band_eV": 0.06, "kind": "shallow donor"}]}, "ground_state": {"method": "r²SCAN", "program": "our DFT code", "energy_above_hull_meV_per_atom": 14, "magnetic_order": "none"}, "notes_on_the_results": {"notes": ["VASP then ran HSE06 on two of the defect's structures and on the perfect cell, with the atoms held. Those are the states that were stable in r²SCAN or might become so, and the hybrid hasn't tested any other charge. The valence-band top is the perfect cell's highest level, moved by r²SCAN's step from its k-point to the true top, and the gap of 1.7 eV is HSE06's by our DFT code.", "As the Fermi level rises through the gap, the defect's charge goes from +1 to 0. (+1/0) is shallow: no deeper state of its electron was found, and a hydrogen-like model with a calculated band mass of 0.34 free-electron masses binds it by roughly 0.06 eV. No negative state was found to be stable in the gap.", "Counting from the valence-band top, the study from r²SCAN's energies, in the same gap, has (+1/0) shallow, about 0.06 eV from the conduction-band bottom by a hydrogen-like model.", "At a charge of +1, it has 4 P at 2.19 Å, where B had 4 P at 1.96 Å.", "At a charge of −1 the extra electrons spread widely from each of the search's usual starting structures that settled in PBEsol, whose conduction band lies too low. So four distorted starting structures were relaxed again at a k-point where that band lies 0.85 eV higher. None gave a settled structure with those electrons localised in the gap. A DX centre isn't ruled out.", "The remaining notes are on the crystal's structure and ground state.", "The crystal lies 14 meV per atom above another structure of this formula, a measured one (COD 9008835) in space group F-43m."]}, "run_times": {"this_property": ["Our DFT code, r²SCAN single point (4 atoms, 245 k-points): 3 s on 4 vCPUs (Intel Xeon 6975P-C).", "Our DFT code, HSE06 single point with band energies (4 atoms, 405 k-points, bands at 1 k-point): 20 s on 16 vCPUs (Intel Xeon).", "Our DFT code, r²SCAN single point with band energies (4 atoms, 486 k-points, bands at 4 k-points): 3 s on 4 vCPUs (Intel Xeon 6975P-C).", "Our DFT code, r²SCAN DFPT Γ-point phonons, permittivity and Born charges with their ground state (4 atoms, 405 k-points, further k-points of its own for the field's response): 23 s on 4 vCPUs (Intel Xeon).", "pydefect, finite-size charge corrections, 9 runs: 2 to 3 s each on 4 vCPUs (AMD EPYC), summing to 20 s.", "Its runs, timed or not, include those on the perfect crystal, and the semilocal search for the defect's structures."]}}